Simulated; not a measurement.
{"formula": "Rb2FeO4", "space_group": "Pnma", "property": "a calculation that gave no result", "of": {"calculation": "magnetocrystalline anisotropy", "settings": {"functional": "r2SCAN", "self-consistent": false}}, "method": {"name": "magnetocrystalline anisotropy, for the crystal as relaxed in r²SCAN+U (U = 2.5 eV on Fe)", "program": "dft"}, "notes": ["The remaining notes are on the crystal's structure and ground state.", "In our tests on oxides, the gap in r²SCAN with a U missed measured ones by 0.5 eV on average, and was about as often too wide as too narrow.", "r²SCAN+U can choose the wrong magnetic order, or give one to a crystal that really has none."], "caution": "The crystal's structure or ground state is in some doubt; see the notes after the results.", "structure": {"cell": {"a": 8.006, "b": 6.001, "c": 10.625}, "sites": [["Rb", "4c", 0.0171, 0.25, 0.1943], ["Rb", "4c", 0.3354, 0.25, 0.908], ["Fe", "4c", 0.2649, 0.25, 0.579], ["O", "4c", 0.2035, 0.25, 0.4313], ["O", "4c", 0.4689, 0.25, 0.5886], ["O", "8d", 0.1894, 0.0268, 0.6479]], "relaxed_in": "r²SCAN+U (U = 2.5 eV on Fe)", "starting_structure": "a calculated one from the Materials Project"}, "ground_state": {"method": "r²SCAN+U", "program": "dft", "energy_above_hull_meV_per_atom": 54, "magnetic_order": "antiferromagnetic", "kind_of_order_is_decided_in_this_method": false}, "notes_on_the_results": {"notes": ["The anisotropy is not settled, since the spins' response to spin–orbit coupling comes out unstable. An unstable response may be the method's fault, or the calculated collinear order may be no minimum.", "The remaining notes are on the crystal's structure and ground state.", "The magnetic order is undecided, since the lowest states are too close to rank with confidence.", "The gap depends on the order: in r²SCAN+U and on the same k-points, another state, with a net moment of 2.0 μB per formula unit, has a gap that is 0.14 eV narrower."]}, "run_times": {"this_calculation": ["r²SCAN single point with force-theorem magnetic anisotropy, stopped by an error, 3 runs (28 atoms, 24 k-points, spin-polarised): 2.1 to 7.3 min each on 16 vCPUs (Intel Xeon), summing to 14 min."]}}